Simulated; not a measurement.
{"defect": "a dangling bond on C, backed by three Si", "passivant": "H", "place": "0.9 Å into the 4H-SiC from interface 2, 4H-SiC(11-20) under SiO₂", "stack": "SiO₂ on 4H-SiC(11-20)", "series": ["one dangling bond's passivants (at H163, a dangling bond on C, backed by three Si) in a stack of SiO₂ on 4H-SiC(11-20), by the passivant", "H on the dangling bonds in a stack of SiO₂ on 4H-SiC(11-20)"], "model": "The clean cell has 247 atoms and is 10.7 × 10.1 Å in the plane. It repeats 15 Å of 4H-SiC and 11 Å of amorphous SiO₂, with no vacuum. In the plane the 4H-SiC has r²SCAN's lattice constant (a = 3.078 Å). The film is one small, fully bonded network of about 2.2 g/cm³, which stands in for the glass. Interface 1 has seven Si–O, four C–Si and three C–O bonds to the film. Interface 2 has seven Si–O, five C–Si and two C–O bonds to the film. The cell is one of 48 networks that were annealed by switching bonds under a model of springs, with four H atoms on chosen sorts of site. The learned potential PET-MAD relaxed the lowest, and r²SCAN chose among eight for a low energy, a clean gap, a small field in the channel and a usual density. The cell was aged until 47 anneals and pushes with PET-MAD proposed nothing that r²SCAN put 0.01 eV lower. r²SCAN then relaxed its atoms and its period. A real interface has many local structures, and this is only one.", "method": "Plane-wave PAW DFT in our DFT code, with waves that fade out about a cutoff of 510 eV and end at 561, the one k-point (¼, ¼, ¼) and 0.01 eV of Gaussian smearing. The meta-GGA r²SCAN and the screened hybrid HSE06 each relaxed all the atoms, at a fixed lattice. The learned potential PET-MAD, which knows no charge, relaxed 12 starts of the bare defect and 13 with the passivant, and proposed their forms. Rough neutral single points, and then the relaxed states' orbitals, suggested which charges could be stable with the Fermi level between about -1.6 and 4.7 eV on HSE06's scale below. No charge past ±4 was tried, nor past ±2 in a cell that differs from the clean one only by an O atom or an added H. r²SCAN relaxed the likeliest forms, and any that were built by rule, with the charge +1, 0 or −1 when bare and +2 or 0 with the passivant. In each charge that the passivated one held, it also relaxed any new form among the lowest two that another learned potential found from those forms and 32 or more distortions. HSE06 relaxed the lowest of them, and further starts. Each charge's lowest state was then solved again with a free spin and a search for lower electronic states. A charge counts only if it stays at the defect, and its periodic images are removed by this study's own solution of Komsa and Pasquarello's model for layered dielectrics. The single points are only of the charges that HSE06 holds. So small a cell can't show a shallow level. A layer's band edges are calculated apart, in the same functional on a k-mesh, and lined up by the potential at its inner atoms. They are the bulk material's, and lack a thin layer's confinement, though a monolayer's are those of the lone sheet. A crystal's have r²SCAN's shift from spin–orbit coupling, which nothing else has, and a glass's lie in the tails of its bands. No energy has vibrations or temperature.", "known_errors": "Against 10 measured activation energies of H₂'s reaction with dangling bonds and of the H's loss, with zero-point terms, HSE06 was 0.35 eV off on average (16% of their size). That missed our marks, but beat predicting no change between like cases. The others' mean misses were: HISS 0.36 eV (17%), r²SCAN 0.39 eV (18%). At the Si and Ge of a channel, its barriers counted from H₂ in the gas were on average 0.33 eV too low (21%), and its energies to free an H atom 0.48 eV too high (18%). Some of the measured barriers count from H₂ dissolved in the oxide, which could move that first error by 0.1 eV (6%) either way. Those are all in Si, SiGe, SiC or SiO₂, and no other material's, passivant's or step's energy was checked. r²SCAN's anharmonic X–H stretches were on average 2.6% from 12 measured ones, some of them on free surfaces. That failed our check, as it did no better between like cases than predicting no change. Against 10 measured levels of dangling bonds at Si and SiC under SiO₂, HSE06 was 0.58 eV off on average (28% of the gap). That failed our check, as it did no better between like cases than predicting no change. On Si its +1/0 levels were on average 0.31 eV too low (28%), and its 0/−1 levels 0.13 eV too high (12%). On SiC those of a C adatom over a second-layer C, which may not be the measured centre, were 2.01 eV too high (62%). On the hollow site, which was tried afterwards, its +1/0 level was 0.43 eV too low (13%), and its 0/−1 level 0.92 eV too high (28%). Against 46 measured levels of main-group defects in bulk crystals, placed in the middle of such stacks' channels, HSE06 gave a value for 43, and was 0.13 eV off on average (7% of the gap). That missed our marks, but beat predicting no change between like cases. Against 24 measured levels of transition metals placed likewise, HSE06 was 0.18 eV off on average (13% of the gap). That passed our check. Against 9 measured levels in insulators, which are less surely assigned, HSE06 gave a value for 7, and was 0.54 eV off on average (8% of the insulator's calculated gap), mostly too low. That missed our marks, but beat predicting no change between like cases. Against 36 measured valence offsets at insulators, HSE06 was 0.73 eV off on average (36% of their size), mostly too low. That missed our marks, but beat predicting no change between like cases. HSE06's isotropic hyperfine couplings were a median of 22% from 9 measured ones. That missed our marks, but beat predicting no change between like cases. A 4×4 k-mesh moved r²SCAN's formation energies of seven defects by up to 0.03 eV (about 1%) in a stack on Si that is 12 Å wide, and a Si vacancy's by 0.18 eV (about 5%) in one of 11 Å. The search for forms had one round unless the method says two, and it can miss a lower one, above all in a glass. After one round, a harder search put some charge over 0.1 eV lower in r²SCAN in 18 of 70 random defects, by 0.55 eV on average (19% of those formation energies) and up to 1.3. After two, a third round did so in 8 of 50 others, by 0.47 eV on average (23% of those formation energies) and up to 1.0. A state with fewer than two unpaired electrons had our DFT code's light search for lower electronic states, and its standard one lowered none of 180 such states. In 139 defects, VASP's r²SCAN levels on the same structures differed by 0.02 eV on average (0.8% of the first layer's HSE06 gap). In 73 cases drawn at random, a wider search from another seed found a passivated form over 0.1 eV lower in r²SCAN for 21, by up to 3.44 eV (74% of its binding energy). In 69 cases, VASP's r²SCAN binding energy on the same structures differed by 0.03 eV on average (0.5%).", "notes": ["The passivated site is the clean stack's own, which was built round this H.", "In each charge the search preferred forms in which the passivant stays as a cap on that atom. One with other bonds can be lower.", "The lone interstitial: In HSE06's charge +1 it brings the new bonds Si85–H248 and C104–H248. In HSE06's charge −1 it brings the new bonds Si89–H248, Si101–H248, Si103–H248 and Si121–H248.", "Bare: In r²SCAN the search found a lower electronic state for charge +1, whose energy is given without a relaxation of its own.", "Bare: At a level outside the gap of 4H-SiC, one of the two charges would in time give its carrier to those bands. It stays at the defect here, since this thin cell's gap is wider or its own atoms hold it.", "With the passivant: Other charges were tried only in r²SCAN, which gave none that HSE06 took up. This cell can't show a shallow level.", "The interstitial H that some binding energies count from isn't at the named place in every charge. In HSE06 its charge −1 lies 5.3 Å into the 4H-SiC."], "conventions": "Edges, levels and orbitals count from each functional's own valence edge of 4H-SiC, where that layer comes nearest to the bare defect, though a lone interstitial inside that layer counts from the edge at its own place. A built-in field makes that edge vary with depth, which moves any energy that changes the charge. A binding energy is what it takes to remove the passivant, and a reaction energy is negative where passivation gives energy off. An energy at an edge or at mid-gap has the Fermi level there in 4H-SiC, and each defect in its lowest held charge. Atoms keep their numbers in the clean stack, added ones follow those, and z runs across the layers. Each near atom is at its periodic image nearest the defect, so a bond may cross the cell's edge. An IAO charge is an atom's charge in our DFT code's intrinsic atomic orbitals.", "band_edges_eV": {"HSE06": {"4H-SiC": {"valence": 0.0, "conduction": 3.13}, "amorphous SiO₂": {"valence": -2.11, "conduction": 5.36}}, "HISS": {"4H-SiC": {"valence": 0.0, "conduction": 3.67}, "amorphous SiO₂": {"valence": -2.43, "conduction": 6.11}}, "TASK": {"4H-SiC": {"valence": 0.0, "conduction": 2.96}, "amorphous SiO₂": {"valence": -1.93, "conduction": 6.57}}, "r²SCAN": {"4H-SiC": {"valence": 0.0, "conduction": 2.6}, "amorphous SiO₂": {"valence": -1.69, "conduction": 4.67}}, "G₀W₀ from HSE06, in the bulk crystal, on HSE06's scale, with no like correction to the defect's levels": {"known_error": "G₀W₀'s edges aren't shown to be better than the hybrids'. It has no vertex terms or vibrations, its gap of Si is 1.41 eV, or 26% over the 1.12 measured at room temperature, and a start from r²SCAN made seven crystals' gaps 6 to 15% narrower.", "4H-SiC": {"valence": -0.68, "conduction": 3.01}}}, "binding_energy_eV": {"against a free H atom": {"with both in charge 0": {"HSE06": 4.32, "HISS": 4.33, "r²SCAN": 4.26}, "at the valence edge": {"HSE06": 4.32, "HISS": 4.33, "r²SCAN": 4.26}, "at mid-gap": {"HSE06": 4.32, "HISS": 4.33, "r²SCAN": 4.26}, "at the conduction edge": {"HSE06": 3.12, "HISS": 3.06, "r²SCAN": 3.22}}, "against interstitial H, as found at one place 6.8 Å into the 4H-SiC": {"at the valence edge, where HSE06 gives that the charge +1": {"HSE06": 2.64, "r²SCAN": 2.95}, "at mid-gap, where HSE06 gives that the charge +1": {"HSE06": 4.21, "r²SCAN": 4.25}, "at the conduction edge, where HSE06 gives that the charge −1": {"HSE06": 1.95, "r²SCAN": 2.12}}}, "reaction_energy_at_mid-gap_eV": {"exchanging atoms with H₂ molecules": {"HSE06": -2.05, "HISS": -2.07, "r²SCAN": -1.92}}, "effect on the gap of 4H-SiC": {"bare, it has a deep level in the gap; with the passivant, it is neutral across the gap": ["HSE06", "HISS", "r²SCAN"]}, "lowest_held_charges_as_the_Fermi_level_rises_through_that_gap": {"bare": {"HSE06": ["0", "−1"], "HISS": ["0", "−1"], "TASK": ["0", "−1"], "r²SCAN": ["0", "−1"]}, "passivated": {"HSE06": ["0"], "HISS": ["0"], "r²SCAN": ["0"]}}, "charge_transition_levels_eV": {"bare": {"+1/0": {"HSE06": -0.11, "HISS": -0.04, "TASK": -0.24, "r²SCAN": -0.11}, "0/−1": {"HSE06": 1.94, "HISS": 2.4, "TASK": 1.56, "r²SCAN": 1.57}}, "passivated": "No deep level was found."}, "agreement_of_the_functionals": {"spread_of_the_binding_energy_at_mid-gap": "0.07 eV, or 2% of HSE06's binding energy", "all_give_the_reaction_with_the_elements_one_sign": true, "all_give_one_effect_on_the_gap": true}, "bare_at_mid-gap_in_HSE06": [{"charge": "0", "net_spin_moment_mu_B": 1, "atoms": [{"atom": "C2", "bonds_angstrom": {"Si11": 1.849, "Si1": 1.872, "Si17": 1.878}, "bond_angles_degrees": [111.2, 111.8, 122.9], "iao_charge": -0.84, "iao_charge_in_the_clean_stack": -1.02}], "largest_move_of_a_host_atom_angstrom": {"within 5 Å": 0.14, "beyond": 0.04}, "hirshfeld_spins": {"C2": 0.61}, "hyperfine_couplings_MHz": [{"atom": "C2", "isotope": "C-13", "isotropic": 104.9, "principal_values": [37.3, 37.7, 239.8]}, {"atom": "Si11", "isotope": "Si-29", "isotropic": 38.7, "principal_values": [35.9, 38.8, 41.3]}, {"atom": "Si1", "isotope": "Si-29", "isotropic": 33.4, "principal_values": [31.6, 33.4, 35.1]}, {"atom": "Si17", "isotope": "Si-29", "isotropic": 33.4, "principal_values": [32.4, 32.9, 34.8]}], "localised_orbitals": [{"eV": 2.44, "spin": "down", "filling": 0.0, "share_on_the_near_atoms": 0.88, "largest_shares": {"C2": 0.56}}], "included_correction_for_periodic_images_eV": 0.0}], "passivated_in_HSE06": [{"charge": "0", "net_spin_moment_mu_B": 0, "atoms": [{"atom": "C2", "bonds_angstrom": {"H163": 1.092, "Si11": 1.865, "Si1": 1.898, "Si17": 1.903}, "bond_angles_degrees": [105.3, 105.9, 108.1, 108.2, 109.6, 118.8], "iao_charge": -1.02, "iao_charge_in_the_clean_stack": -1.02}, {"atom": "H163", "bonds_angstrom": {"C2": 1.092}, "iao_charge": 0.22, "iao_charge_in_the_clean_stack": 0.22}], "distances_across_the_defect_angstrom": {"C2–H163": 1.09}, "largest_move_of_a_host_atom_angstrom": {"within 5 Å": 0.0, "beyond": 0.0}, "included_correction_for_periodic_images_eV": 0.0, "near_atoms_angstrom": {"C2": [-0.26, -0.2, 0.44], "H163": [0.26, 0.2, -0.44], "Si11": [-1.94, 0.62, 0.45], "Si17": [0.72, 0.43, 1.94], "Si1": [-0.17, -2.1, 0.42], "O192": [0.58, -1.3, -2.13], "O202": [0.82, 2.41, -0.77], "O222": [2.67, -0.24, -0.94], "Si165": [1.99, -1.66, -1.35], "Si5": [-0.02, 2.94, 0.55], "O239": [-2.94, 0.32, -0.78], "C12": [-1.81, 2.49, 0.39], "C8": [1.63, -2.66, 0.24], "O247": [-0.88, -2.88, -0.85], "C22": [2.49, -0.18, 1.89], "C18": [0.79, 2.3, 2.03], "C30": [-2.83, -0.11, 1.93], "C20": [-1.08, -2.68, 1.91], "C34": [-0.18, -0.17, 3.47]}}], "hydrogen's_vibrations_in_r²SCAN": {"charge": "0", "stretches_with_only_that_bond's_atoms_moving_per_cm": [{"bond": "C2–H163", "length_angstrom": 1.092, "with_H": {"harmonic": 3080, "anharmonic_fundamental": 2963}, "with_D": {"harmonic": 2261, "anharmonic_fundamental": 2198}}], "harmonic_modes_of_its_H_with_all_other_atoms_held_per_cm": [942, 1051, 2973], "their_zero_point_energy_eV": {"H": 0.308, "D": 0.218}}, "charges_tried_and_not_held_with_the_passivant": {"r²SCAN": {"+2": "a hole lay in the stack's own filled states, wholly or in part"}}, "run_times": ["r²SCAN relaxation in our DFT code, 31 runs (246 to 248 atoms): 26 to 243 s each on 16 vCPUs (AMD EPYC, Intel Xeon).", "search of the defect's forms with the learned potential PET-MAD, 4 runs (246 to 248 atoms): 404 to 766 s each on 16 vCPUs (AMD EPYC).", "r²SCAN single point with a search for lower states in our DFT code, 8 runs (246 to 248 atoms): 71 to 195 s each on 16 vCPUs (AMD EPYC).", "r²SCAN rough single points on the proposed forms in our DFT code, 10 runs (246 to 248 atoms): 19 to 87 s each on 16 vCPUs (AMD EPYC).", "HSE06 relaxation in our DFT code (247 atoms): 183 s on 16 vCPUs (AMD EPYC).", "HSE06 single point with a search for lower states in our DFT code, 6 runs (246 to 248 atoms): 26 to 36 s each on one H200.", "HSE06 relaxation in our DFT code, 8 runs (246 to 248 atoms): 12 to 24 s each on one H200.", "HISS single point with a search for lower states in our DFT code, 5 runs (246 to 247 atoms): 44 to 57 s each on one H200.", "TASK single point with a search for lower states in our DFT code, 4 runs (246 to 247 atoms): 69 to 227 s each on 16 vCPUs (AMD EPYC).", "relaxations with a learned potential, and not DFT, 7 runs (247 to 248 atoms): 4 to 15 s each on one shared H100.", "r²SCAN displacements of hydrogen in our DFT code (247 atoms): 250 s on 16 vCPUs (AMD EPYC).", "HSE06 relaxation in our DFT code, 3 runs (248 atoms): 14 to 21 s each on one H100.", "HSE06 single point with a search for lower states in our DFT code, 2 runs (248 atoms): 27 to 30 s each on one H100."]}